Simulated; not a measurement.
{"formula": "KBO2", "space_group": "R-3c", "property": "lattice thermal conductivity", "of": {"temperature_K": 600}, "method": {"name": "the phonons' Boltzmann equation with three-phonon, four-phonon and isotope scattering, and wave-like tunnelling between branches, on forces from r²SCAN", "program": "The DFT code, phono3py 4.13 and FourPhonon 1.3, with our own scripts for the force constants", "known_error": "In our tests near 300 K, some in PBEsol, crystals that were too anharmonic for this method or had imaginary modes came out at 0.3 to 4 times the measured value."}, "notes": ["An element's sites are numbered in the order in which the structure lists them.", "Wavevectors q are in the reciprocal axes of the conventional cell. After ≡ comes the shortest equivalent one.", "The remaining notes are on the crystal's structure and ground state.", "The gap in r²SCAN is typically 20 to 30% too narrow, by our tests."], "caution": "Some of these results are doubtful; see the notes after them.", "structure": {"cell": {"a": 12.755, "c": 7.241}, "sites": [["K", "18e", 0.4391, 0, 0.25], ["B", "18e", 0.1132, 0, 0.25], ["O", "18e", 0.2163, 0, 0.25], ["O", "18e", 0.8917, 0, 0.25]], "relaxed_in": "r²SCAN", "starting_structure": "a measured one from the Crystallography Open Database"}, "values": {"conductivity_W_per_m_K": null}, "ground_state": {"method": "r²SCAN", "program": "dft", "energy_above_hull_meV_per_atom": 0, "magnetic_order": "none"}, "notes_on_the_results": {"notes": ["The conductivity isn't settled, since the calculation gives its phonons a mean width of 12.9% of their frequencies, which is too wide for the method, whose limit is 8%. That width may be the method's error, since the crystal has stiff bonds, with phonons up to 1549 cm⁻¹, and where such bonds swing, as in a molecular ion, this method can overstate four-phonon scattering. Without four-phonon scattering, whose calculated rates are unsure once they are so high, the mean width would be 3.9%. The fitted force constants give no imaginary phonon.", "The solution itself came to 0.73 W/(m K), as a mean over directions. That and the figures below may be far off, and count as no values. In our tests, crystals that were too anharmonic mostly came out at 0.4 to 0.9 times their measured conductivities, but CuI at 4 times. The force constants were fitted to the forces in 58 randomly displaced supercells, with Born charges found by perturbation theory with r²SCAN.", "By direction, the solution came to 0.85 W/(m K) in the plane of a and b, and 0.48 along c.", "The heat capacity is 2.46 MJ/(m³ K). In displacements as large as classical thermal motion's, the cubic forces are 21% of the harmonic ones. The strongest bonds set that figure, which says little of a loosely held atom. Over all the modes, most of which carry little heat, the phonons' widths are on average 12.9% of their frequencies, and would be 3.9% without four-phonon scattering. Four-phonon collisions make 37% of the scattering of those that carry the heat.", "Half of the heat is carried by phonons below 55 cm⁻¹, and nine tenths below 173, in a spectrum that reaches 1549 and whose widest gap runs from 771 to 954. Half is carried by free paths of over 2.3 nm, in modes that hold 0.84% of the heat capacity. Half is carried by phonons that are faster than 2.2 km/s, and half by those that live longer than 0.82 ps. These medians follow whichever modes still carry the heat, so more scattering can raise them.", "By frequency, in steps of 50 cm⁻¹ from zero, the shares of the heat are 42, 38, 8, 3, 3, 0, 0 and 0%, with 5% above 400. By branch, counted from the lowest at each wavevector, the first 6 carry 23, 29, 20, 5, 2 and 1%, and the other 66 together 21%.", "These are the 8 modes with the largest shares of the heat on this mesh of 189 wavevectors, each with its number of equivalent wavevectors, its frequency, speed and lifetime, and their joint share: branch 3 at q = (1/3, 0, 0), ×6, 56 cm⁻¹, 5.0 km/s, 0.84 ps, 5.8%; branch 2 at q = (1/3, 0, 0), ×6, 31 cm⁻¹, 3.2 km/s, 1.8 ps, 5.0%; branch 3 at q = (0, 0, 1/7), ×2, 25 cm⁻¹, 3.7 km/s, 5.0 ps, 4.0%; branch 2 at q = (0, 0, 1/7), ×2, 15 cm⁻¹, 2.2 km/s, 14 ps, 3.9%; branch 1 at q = (0, 0, 1/7), ×2, 15 cm⁻¹, 2.2 km/s, 14 ps, 3.9%; branch 3 at q = (0, 1/3, 1/7), ×6, 61 cm⁻¹, 4.6 km/s, 0.81 ps, 3.8%; branch 2 at q = (0, 1/3, 1/7), ×6, 33 cm⁻¹, 2.9 km/s, 1.8 ps, 3.4%; branch 3 at q = (1/3, 0, 1/7), ×6, 58 cm⁻¹, 4.3 km/s, 0.77 ps, 3.3%. The modes nearest Γ also stand for the longer waves that the mesh misses, so their shares, and those of the lowest frequencies, depend on the mesh. The four-phonon rates are sampled at random, so the lifetime and share of a mode that is scattered mostly that way can be far off.", "It would be 38% higher without four-phonon scattering, 1% higher with one isotope of each element, and the same by relaxation times, which treat every collision as resisting the flow. Tunnelling between modes gives 61% of it, or 0.45 W/(m K), which is left out of the shares of the heat above. Our own correction for the longest sound waves, which phono3py's mesh samples poorly, gives 6% of the conductivity. In grains of 100 nm, whose walls scatter every phonon, it is 0.71 W/(m K), or 97% as much. That includes 0.45 W/(m K) of tunnelling, which was calculated again with the walls' scattering added to the modes' widths. Of the heat in those grains, tunnelling aside, half is carried below 56 cm⁻¹ and nine tenths below 179, and the lowest three branches carry 70%. With tunnelling, the conductivity within such a grain is 0.84 W/(m K) along a, 0.84 along b and 0.46 along c. Tunnelling isn't calculated again for the mean values without four-phonon scattering and with one isotope of each element, but is held at 0.45 W/(m K).", "By the fitted force constants, the lowest optical mode at Γ is 59 cm⁻¹, with 54% of its kinetic energy on O (47% on O2), 24% on K and 21% on B; and the lowest mode of the waves that double the cell, at q = (0, 1/2, 1) ≡ (1/2, 1/2, 0), is 46 cm⁻¹, moving the atoms mostly along c, with 51% of its kinetic energy on K and 41% on O (22% on O1 and 19% on O2). A mode can be low because its atoms are heavy, so these shares needn't show which atom is held most loosely.", "At 600 K its phonons are strongly damped. Heat then also shifts their frequencies, which is left out, and can change the value by a third or more. The widths and the four-phonon share may be too high, and the conductivity too low, since the crystal has stiff bonds, with phonons up to 1549 cm⁻¹, and where such bonds swing, as in a molecular ion, this method can overstate four-phonon scattering.", "A separate calculation of its harmonic spectrum, by frozen waves, found no imaginary mode at its own wavevectors."]}, "run_times": {"this_property": ["Drawing of randomly displaced supercells: 2 s on 4 vCPUs (AMD EPYC).", "r²SCAN single point, 54 runs: from 6 s (96 atoms, 2 k-points) to 27 s (120 atoms, 2×2×2 k-mesh) on 16 vCPUs (AMD EPYC), summing to 10 min.", "r²SCAN single point, 8 runs: from 12 s (72 atoms, 2 k-points) to 28 s (120 atoms, 1 k-point) on 4 vCPUs (AMD EPYC), summing to 2.6 min.", "r²SCAN DFPT permittivity and Born charges with their ground state (24 atoms, 28 k-points, further k-points of its own for the field's response): 17 s on 16 vCPUs (AMD EPYC).", "phono3py and FourPhonon, phonon Boltzmann transport with three-phonon scattering and randomly sampled four-phonon processes, after a fit of force constants to given forces (24 atoms, 189 three-phonon q-points): 2.8 min on 16 vCPUs (Intel Xeon).", "Together these used 3.6 vCPU-hours."]}}